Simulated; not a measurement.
{"formula": "K3Bi2PuTe6", "space_group": "C2/m", "property": "effective masses", "method": {"name": "r²SCAN+rVV10 without spin–orbit coupling or phonons, as the bare bands' conductivity masses, averaged over each edge's carriers at 300 K", "program": "The DFT code and BoltzTraP2 26.3.1"}, "notes": ["A carrier's mass is the harmonic mean over directions.", "The distance to the next band is the least at one k-point, among the states within 0.1 eV of the edge.", "The moments are held in their order, which a real crystal may have lost at 300 K. Another order, even of nearly the same energy, can halve or double a heavy mass.", "Values are capped at 50 mₑ. A heavier mass is only rough, and the interpolation's noise can make it far too light.", "In reality an actinide's 5f bands are much changed by spin–orbit coupling and by correlation, which are left out, so the figures for any edge that is made of them are only a rough guide.", "The remaining notes are on the crystal's structure and ground state.", "A partly filled 5f shell has several states in r²SCAN, and a calculation can end in one that is up to 0.1 eV per atom above the lowest, with another gap and another ranking of the magnetic orders.", "The ground state's band edges weren't searched for again with spin–orbit coupling, so its gap with that may be too wide. The ground state's two gaps alone don't show whether spin–orbit coupling has inverted the bands.", "With moments on an open 5f shell, the gap in r²SCAN+rVV10 was typically one to two thirds of HSE06's in our tests, both without spin–orbit coupling, which may narrow them.", "With spin–orbit coupling a gap in r²SCAN+rVV10 is usually too narrow, unless the bands are inverted, so it needn't be nearer the real one than the gap without.", "r²SCAN+rVV10 can choose the wrong magnetic order, or give one to a crystal that really has none."], "caution": "Some of these results are doubtful; see the notes after them.", "structure": {"cell": {"a": 7.889, "b": 13.661, "c": 8.547, "beta": 108.01}, "sites": [["K", "2a", 0, 0, 0], ["K", "4g", 0, 0.3323, 0], ["Bi", "4h", 0, 0.1667, 0.5], ["Pu", "2d", 0, 0.5, 0.5], ["Te", "4i", 0.2372, 0, 0.7167], ["Te", "8j", 0.2387, 0.3329, 0.7142]], "relaxed_in": "r²SCAN+rVV10", "starting_structure": "a calculated one from the Alexandria database"}, "values": {"electron_mass_mₑ": 30, "electron_masses_by_direction_mₑ": {"along a": 17, "along b": 27, "normal to the ab plane": "over 50"}, "electron_density_of_states_mass_mₑ": 12, "effective_density_of_conduction_states_at_300_K_per_cm3": 1.1e+21, "distance_to_the_next_conduction_band_of_its_spin_eV": 0.0, "hole_mass_mₑ": "over 50", "hole_masses_by_direction_mₑ": {"along b": "over 50", "along a": "over 50", "normal to the ab plane": "over 50"}, "hole_density_of_states_mass_mₑ": 19, "effective_density_of_valence_states_at_300_K_per_cm3": 2.1e+21, "distance_to_the_next_valence_band_of_its_spin_eV": 0.11}, "ground_state": {"method": "r²SCAN+rVV10", "program": "dft", "energy_above_hull_meV_per_atom": 3, "magnetic_order": "antiferromagnetic"}, "notes_on_the_results": {"notes": ["Electrons: 17.3 mₑ along a, 26.6 along b and 310 normal to the ab plane, with a harmonic mean of 30.4. Their density-of-states mass, with all bands and valleys, is 12.1 mₑ. At the edge's own wavevector, the next band of its spin lies 0.05 eV higher. Among the states within 0.1 eV of the edge, that vertical distance falls to zero.", "Holes: 680 mₑ along b, 2400 along a and 26000 normal to the ab plane, with a harmonic mean of 1600. Their density-of-states mass, with all bands and valleys, is 19.1 mₑ. At the edge's own wavevector, the next band of its spin lies 0.11 eV lower. Among the states within 0.1 eV of the edge, that vertical distance is no smaller.", "HSE06 puts a band edge in another valley, so the masses may differ from these.", "The gap of these bands, 1.01 eV, is well under HSE06's, 2.28, so their edges may be other states than the real ones, or have other shapes.", "The magnetic cell is twice as large as the crystal's primitive cell. That folds the bands, so the next band can be the same one, brought from another wavevector.", "A check of the slopes at some points suggests that the interpolation makes the electrons about 10% too heavy.", "The remaining notes are on the crystal's structure and ground state.", "The ground state's moments on plutonium are the spins alone, without the orbital moments that spin–orbit coupling brings. The real moments on plutonium, and their order, may be quite different, or they may vanish."], "on_the_method": {"known_error": "We have no test on magnets or on bands as narrow as its electrons' and holes', whose masses depend strongly on the functional, and whose real carriers often hop as small polarons."}}, "run_times": {"this_property": ["r²SCAN+rVV10 single point with band energies, 6 runs (24 atoms, 48 k-points, spin-polarised): from 7.2 min (bands at 30 k-points) to 23 min (bands at 320 k-points) on 16 vCPUs (Intel Xeon), summing to 87 min.", "BoltzTraP2, band interpolation and Boltzmann transport (24 atoms, 14 bands, 107 irreducible k-points): 5 s on 4 vCPUs (AMD EPYC).", "Together these used 23 vCPU-hours."]}}